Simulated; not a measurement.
{"formula": "Y3Rh2PdSn3", "space_group": "P-62m", "property": "relaxed structure and formation energy", "method": {"name": "r²SCAN", "program": "dft", "known_error": "On alloys and other crystals with few anions or none in our tests, it missed measured formation enthalpies by 0.05 eV per atom and volumes by 1.5% on average. Its competing phases and elements may have used any of our builds. Put on one zero, their energies agreed within 0.13 meV per atom in nine of ten, but about one magnetic run in fifty ended in another state."}, "notes": ["A learned potential took the relaxation's first steps, and DFT finished it. No distortion of lower symmetry was looked for, except any that an order of spins or orbitals brings, so the crystal may be unstable against one.", "The values with spin–orbit coupling rest on a further run, with no atom moved. All the others leave it out.", "The hull is built from a list of measured and predicted phases of these elements, in the same method. Most of those were relaxed by a learned potential and then loosely by DFT, which in a few left the potential's cell as it was.", "In our tests the cohesive energies of 22 transition metals missed by 0.4 eV per atom on average, and a compound carries its elements' errors in proportion.", "The states at the Fermi level are averaged over about 0.1 eV.", "Our list of phases has no other structure of this formula, so none was compared.", "r²SCAN puts grey tin, the reference for Sn, about 0.1 eV per atom too far below white tin, the metal (against the real difference in Mehl et al., arXiv:2010.07168). So a metal's formation energy can be about 0.1 eV too high for each Sn atom, as our fit to measured intermetallics also finds, with a wide scatter. That changes its energy above the hull only where elemental Sn is a competing phase."], "values": {"formation_energy_eV_per_atom": -0.952, "energy_above_hull_meV_per_atom": 22, "cohesive_energy_eV_per_atom": 5.08, "band_gap_eV": 0.0, "states_at_fermi_level_per_eV_per_atom": 0.39, "unenhanced_sommerfeld_coefficient_mJ_per_K2_per_mol_of_atoms": 0.91, "density_g_per_cm3": 8.15, "volume_Å3_per_atom": 21.16, "magnetic_order": "none", "formation_energy_with_spin_orbit_eV_per_atom": -0.95, "band_gap_with_spin_orbit_eV": 0.0, "states_at_fermi_level_with_spin_orbit_per_eV_per_atom": 0.39, "dimensions_of_bonding": 3, "is_polar": false, "nearest_neighbours_Å": {"Pd–Sn": 2.78, "Rh–Sn": 2.82, "Y–Rh": 2.99}, "neighbours": {"Y": "4 Rh at 2.99 Å, 1 Pd at 3.08 Å and 6 Sn (2 at 3.14 and 4 at 3.31 Å)", "Rh": "3 Sn at 2.82 Å and 6 Y at 2.99 Å", "Pd": "6 Sn at 2.78 Å and 3 Y at 3.08 Å", "Sn": "2 Pd at 2.78 Å, 2 Rh at 2.82 Å and 6 Y (2 at 3.14 and 4 at 3.31 Å)"}, "shortest_distances_of_other_pairs_Å": {"Sn–Sn": 3.52, "Y–Y": 3.81, "Rh–Rh": 3.81, "Pd–Pd": 3.81}, "lowest_mixture_of_other_formulas": [{"formula": "YRhSn", "space_group": "P-62m", "share_of_atoms": 0.5, "formation_energy_eV_per_atom": -0.951, "structure_is_from": "the Materials Project"}, {"formula": "Y3RhPd2Sn3", "space_group": "P-62m", "share_of_atoms": 0.5, "formation_energy_eV_per_atom": -0.996, "structure_is_from": "OQMD"}], "energy_above_that_mixture_meV_per_atom": 22}, "structure": {"cell": {"a": 7.597, "c": 3.81}, "sites": [["Y", "3f", 0.405, 0, 0], ["Rh", "2d", "1/3", "2/3", 0.5], ["Pd", "1a", 0, 0, 0], ["Sn", "3g", 0.7328, 0, 0.5]], "relaxed_in": "r²SCAN", "before_relaxation": {"source": "a calculated one from the Open Quantum Materials Database", "space_group": "P-62m", "cell": {"a": 7.645, "c": 3.816}, "sites": [["Y", "3f", 0.4048, 0, 0], ["Rh", "2d", "1/3", "2/3", 0.5], ["Pd", "1a", 0, 0, 0], ["Sn", "3g", 0.7326, 0, 0.5]]}}, "notes_on_the_results": {"notes": ["The formation energy is relative to hcp Y (ferromagnetic in r²SCAN, unlike the real metal; the moments lower that metal by about 40 meV per Y atom), fcc Rh, fcc Pd (ferromagnetic in r²SCAN, unlike the real metal; the moments lower that metal by about 10 meV per Pd atom) and grey Sn.", "No lower state came from starting with parallel or opposed spins."]}, "run_times": {"relaxation_and_ground_state": ["The learned potential PET-MAD, first guess at the structure, which DFT may not use (9 atoms): 14 s on 4 vCPUs (AMD EPYC).", "r²SCAN single point, 10 runs: from 11 s (9 atoms, 250 k-points, light settings) to 34 s (18 atoms, 5×5×5 k-mesh, spin-polarised, light settings) on 4 vCPUs (AMD EPYC), summing to 3.4 min.", "r²SCAN single point (18 atoms, 180 k-points, spin-polarised, light settings): 35 s on 16 vCPUs (AMD EPYC).", "r²SCAN relaxation (9 atoms, 250 k-points, 9 steps): 40 s on 4 vCPUs (AMD EPYC).", "r²SCAN relaxation (9 atoms, 637 k-points, 5 steps): 21 s on 16 vCPUs (AMD EPYC).", "r²SCAN single point with band energies (9 atoms, 270 k-points, bands at 128 k-points): 15 s on 16 vCPUs (AMD EPYC).", "r²SCAN single point with density of states (9 atoms, 128 k-points, 1,024-point k-mesh for the density of states): 23 s on 4 vCPUs (AMD EPYC).", "r²SCAN+SOC single point with density of states (9 atoms, 128 k-points, 1,024-point k-mesh for the density of states): 24 s on 16 vCPUs (AMD EPYC).", "Together these used 44 vCPU-minutes."]}}